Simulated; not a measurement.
{"material": "amorphous Sn₄₅In₄₂Zn₁₃ oxide", "nominal_atomic_percent": {"In": 15.79, "O": 62.41, "Sn": 16.92, "Zn": 4.89}, "how_its_cells_were_made": "The learned potential PET-MAD-S 1.6 cooled 6 melts of about 101 atoms (starting temperature 3400 to 3900 K) at 76 to 86 K/ps, with its pressure corrected to DFT's, to 45% of their starting temperature, and then to 300 K in a few ps. VASP, in r²SCAN+rVV10 without spin, then relaxed each glass's atoms and volume at 0 K. Springs kept the hot anions from pairing. So fast a quench leaves more disorder than a real glass has, and the composition may really crystallise or unmix.", "remarks": ["Some of these results are doubtful; see the notes after them."], "cell": "Number 5 of 5. One cell's values scatter about the glass's.", "atoms_in_the_cell": {"In": 16, "O": 63, "Sn": 17, "Zn": 5}, "structure": {"method": "A learned potential's quench, last relaxed in r²SCAN+rVV10 by our DFT code.", "cubic_cell_side_angstrom": 10.893, "positions_angstrom": {"In": [[8.27, 5.74, 7.69], [0.82, 10.2, 5.23], [2.43, 0.56, 2.85], [7.92, 2.01, 4.81], [2.58, 4.57, 3.66], [4.01, 5.67, 0.17], [7.37, 9.52, 5.55], [0.61, 0.84, 10.51], [5.41, 4.26, 7.51], [0.58, 6.01, 5.92], [7.18, 5.12, 10.63], [5.32, 3.52, 2.3], [9.43, 10.75, 2.58], [2.5, 10.64, 8.18], [1.92, 3.56, 8.19], [5.24, 6.45, 4.79]], "O": [[5.93, 6.31, 0.92], [0.53, 10.43, 3.2], [4.41, 5.43, 9.04], [2.37, 7.67, 9.43], [7.46, 0.1, 4.0], [1.79, 1.6, 1.21], [7.25, 3.52, 3.2], [9.42, 9.36, 5.29], [9.75, 6.03, 3.87], [9.8, 5.41, 9.36], [2.95, 2.95, 10.02], [4.86, 8.33, 9.46], [9.97, 10.59, 0.49], [8.31, 3.42, 0.16], [10.63, 3.35, 7.71], [8.41, 1.0, 6.66], [6.96, 10.69, 9.26], [8.57, 6.06, 1.31], [7.62, 0.79, 1.46], [5.49, 3.73, 0.23], [0.21, 10.27, 7.34], [2.71, 9.48, 4.34], [3.07, 9.83, 1.72], [0.66, 4.44, 2.24], [1.56, 5.71, 7.8], [1.32, 1.45, 8.46], [3.28, 7.46, 0.99], [4.62, 4.01, 4.25], [5.83, 9.08, 2.0], [9.56, 6.63, 6.47], [4.86, 1.48, 1.58], [6.86, 5.37, 6.01], [9.56, 1.9, 3.22], [2.58, 2.3, 3.96], [4.04, 0.07, 9.87], [10.34, 8.06, 8.98], [7.59, 3.96, 8.51], [3.36, 4.29, 1.72], [4.36, 6.08, 6.57], [7.03, 6.61, 9.07], [8.85, 8.68, 2.58], [3.41, 6.56, 3.77], [5.51, 2.29, 8.71], [1.61, 9.99, 10.01], [0.15, 7.28, 0.46], [5.61, 8.53, 4.96], [1.16, 4.31, 5.09], [0.81, 7.39, 3.06], [7.95, 8.69, 7.47], [0.09, 2.9, 10.63], [3.56, 3.37, 6.9], [3.18, 0.56, 6.29], [3.36, 8.92, 7.17], [9.08, 3.68, 5.29], [0.2, 1.32, 5.52], [4.7, 0.48, 4.07], [6.91, 6.54, 3.54], [0.72, 8.08, 5.89], [7.88, 8.65, 0.01], [9.36, 1.36, 9.17], [1.84, 5.21, 10.51], [5.86, 10.46, 6.72], [6.04, 2.34, 6.06]], "Sn": [[3.68, 7.09, 8.09], [1.7, 3.54, 0.71], [9.99, 8.55, 7.12], [6.67, 1.08, 7.7], [0.66, 6.51, 9.53], [8.05, 5.1, 4.35], [4.06, 2.22, 5.33], [6.03, 0.05, 2.51], [2.63, 8.12, 2.78], [10.49, 6.12, 1.95], [9.47, 3.41, 9.42], [3.32, 9.14, 10.7], [7.26, 7.64, 1.77], [10.4, 1.33, 7.37], [4.6, 1.94, 10.45], [4.26, 9.87, 5.59], [6.84, 8.62, 9.2]], "Zn": [[10.05, 8.03, 4.01], [9.88, 8.73, 10.82], [10.82, 2.93, 4.46], [8.27, 0.31, 10.56], [8.54, 2.67, 1.82]]}}, "density": {"method": "The volume that VASP's r²SCAN+rVV10 gave after the learned potential's quench.", "known_error": "It was 4% from the measured density (root mean square) in 45 oxide glasses and dense films.", "g_per_cm3": 6.67}, "thermal_conductivity": {"method": "Calculated by the harmonic theory of Allen and Feldman, in r²SCAN+rVV10 without spin, by our plane-wave PAW DFT code. That relaxed the cell's atoms again at its volume, to 0.003 eV/Å, and found its force constants by perturbation theory, at 500 eV and Γ. They were interpolated to 4×4×4 wavevectors, with the long-ranged forces of the Born charges. A mode's diffusivity sums its couplings to the others by the heat flux, and we gave that sum's delta function a Gaussian's standard deviation of 0.98 meV, which is four spacings of the lower half of the modes. The modes have Bose–Einstein statistics, and the structure is frozen at every temperature. Anharmonicity, the long free paths of sound waves, any electrons' heat and a film's interfaces are left out.", "known_error": "It usually reads low, and it failed its check on films. For about 55 bulk oxide glasses at room temperature, it gave a median 0.8 of the measured value, and 0.65 to 1.1 for eight in ten. About a quarter of those were measured as diffusivities, which we multiplied by our own heat capacities. For 19 oxide and nitride films the median was 0.8 too, but that range was 0.5 to 1.6, and it predicted the changes between one laboratory's films no better than assuming none. In–Zn and In–Ga–Zn oxides read 0.45 to 0.75, and no oxide of Hf or Zr could be checked. Other temperatures are nearly unchecked, and the cold values can be much lower still, as Si₃N₄'s was at 100 K.", "at_300_k_w_per_m_k": 0.807, "along_x_y_and_z_at_300_k_w_per_m_k": [0.735, 0.834, 0.852], "by_temperature_w_per_m_k": {"100 K": 0.463, "150 K": 0.603, "200 K": 0.697, "250 K": 0.762, "300 K": 0.807, "400 K": 0.861, "500 K": 0.891, "600 K": 0.908}}, "dielectric_response": {"method": "Perturbation theory in r²SCAN+rVV10 by our DFT code, on a shifted 2×2×2 mesh, with the ions' part from the harmonic modes at Γ. One soft mode can dominate that part in a cell.", "known_error": "These weren't themselves checked against measurements. In 356 oxide cells both constants were a median 2% above those of a method in VASP, whose static constant erred by about 25% against measured oxides. That one was 1.6 to 1.8 times too high for five of nine films with much La or Zr, and only 0.4 to 0.6 of the four highest measured constants, those of Nb₂O₅, SrTa₂O₆, LaLuO₃ and a bismuth borate.", "electronic_dielectric_constant": 4.42, "static_dielectric_constant": 17.0, "mean_born_charges_e": {"In": 3.35, "O": -2.11, "Sn": 4.03, "Zn": 2.18}}, "notes_on_the_results": {"remarks": ["1 of the 6 melts ended with crystallites or stacked layers, and is left out."]}, "run_times": ["r²SCAN+rVV10 relaxation, perturbation theory with a field and Allen–Feldman sums in our DFT code (101 atoms): 675 s on 16 vCPUs (AMD EPYC)."]}